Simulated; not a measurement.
{"step": "Ir(C2H4)2(Cp)* → Ir(cyclo[CCHCHCHCH])(C2H4)2* + H*", "abbreviations": {"Cp": "cyclopentadienyl, C5H5"}, "face": "IrSi(011)", "about": "Part of a network of reactions for the thermal atomic layer deposition of IrSi on itself. The slab was cut from the crystal at rev-vdW-DF2's lattice (a = 5.556, b = 3.295, c = 6.265 Å), and is 7.4 Å thick, with its lowest 50% of atoms held and Si outermost. In rev-vdW-DF2 it had the lowest surface energy, by only 1 to 3%, of 38 endings of 9 low-index faces that aren't polar, each in its smallest cell, at chemical potentials midway between those of the film's equilibria with its two neighbouring solids. In rev-vdW-DF2's tests of this slab with Cl, CO and an adatom, a finer k-mesh than the energies' moved an energy of adsorption by up to 0.03 eV (1.6%), and more held layers by 0.07 eV (4.1%), where the percentages are of those energies' mean size.", "method": "Plane-wave PAW DFT in our DFT code. rev-vdW-DF2 made the structures and vibrations, from starts that learned potentials proposed, and r²SCAN+rVV10, optB88-vdW and RPBE are single points on those structures. optB88-vdW is close kin to rev-vdW-DF2, so their agreement shows little, and RPBE has no dispersion, so it binds large fragments too weakly. A star marks what is adsorbed. Each fragment is alone in its cell on a clean face, where a film that grows is crowded and rough. Energies are electronic, with no zero-point energy unless they say so. The slab is Ir48Si48, with its lowest 48 atoms held, in a cell of 1.57 nm² by 27.5 Å, with a dipole correction. Its k-mesh is 2×2 shifted for structures and 2×2 shifted for energies, which are extrapolated from a Gaussian smearing of 0.2 eV. Each energy had a search for lower electronic states. rev-vdW-DF2's also tested for a magnet, and the other methods have spin only where it found one. Wavenumbers are with the slab held still, so by the reduced mass the stretch of a bond to one of its atoms is too low, by up to about half where that atom is much the lighter. Reactants and products are each at their lowest found, and apart, from runs that aren't among those timed here. For a metal complex that any cycle doses, a whole silane, H2, O2, O3 and N2O, that is only among the forms in which it lands from the gas. Free molecules and solids were relaxed in rev-vdW-DF2 too, in cells and meshes of their own, and each method has one cutoff for them and the slab. Atoms count as bonded within 1.22 times the sum of their covalent radii plus 0.1 Å, and hollows of different stacking aren't told apart.", "search": "The learned potential PET-MAD began 18 scans and 40 guesses with the bonds half made, and refined the lowest, which it also tried at 24 other places. Another learned potential climbed from 32 copies of the lowest tops. A second search began from a low pose of Ir(C2H4)2(Cp)* that DFT had relaxed, and DFT also tried pulling that apart. DFT tried 2 of the lowest paths, and a lower one may exist. Moves between sites and conformers are taken to be faster than the step. One calculator jumped between all these structures, which is the likely cause of any warning on its trajectory's energy.", "known_errors": ["Against 15 barriers of small molecules on Ru, Rh, Ir and NiAl, derived from measurements (three are those of functionals that match molecular beams, one of them RPBE), the mean absolute error was 0.41 eV (46% of the mean size) in rev-vdW-DF2, 0.50 (55%) in r²SCAN+rVV10, 0.35 (39%) in optB88-vdW and 0.16 (18%) in RPBE. On average rev-vdW-DF2 put the 7 from the gas 0.56 eV (77%) too low, the 5 splittings on the surface 0.29 eV (31%) too low and the 3 recombinations 0.28 eV (22%) too high. In rev-vdW-DF2, 29 differences between them of over 0.2 eV (0.87 on average) were 58% off, and 86% had the right sign. So rev-vdW-DF2 missed our pass mark (0.2 eV and 25%, with differences under 50% off and 85% right in sign). RPBE met it. Trends between faces are barely tested. No measured case had a halogen, a precursor or a large ligand, or was on Mo or a silicide.", "In all 26 whole reactions that were checked against tabulated enthalpies (of metal halides, carbonyls and RuO₄), all four methods put the way from the gaseous precursor to the film too far uphill, by a mean 1.6 to 1.9 eV a molecule (47% to 57% of the mean size). Their spread doesn't show this error, and how it's shared among the steps is unknown.", "A random 162 steps were searched again on PET-MAD alone, about three times as hard and from another seed. In rev-vdW-DF2 its top was over 0.1 eV lower (about 14% of a typical barrier) in 24, and that much higher in 11. Only 10 of the lower ones were converged saddles that lead to the products, and those were at most 0.5 eV lower.", "As a test of the program alone, VASP made r²SCAN+rVV10 single points on the same structures for 1099 steps of smaller fragments without spin. Its barriers differed from our DFT code's by a mean 0.004 eV (0.6% of their mean size), and by at most 0.03."], "outcome": "The top is a saddle that was converged on DFT's forces, with a negative curvature along its mode. DFT relaxations from its two sides gave the structures before and after it. Those could stop at 0.05 eV/Å, so either may be a shelf and no true minimum.", "top_above_the_reactants_eV": {"rev-vdW-DF2": 1.22, "r²SCAN+rVV10": 1.4, "optB88-vdW": 1.15, "RPBE": 0.95, "range": "0.45 eV, 38% of their mean size (0.25 eV without RPBE)"}, "top_above_the_free_molecule_eV": {"rev-vdW-DF2": -0.58, "r²SCAN+rVV10": -0.83, "optB88-vdW": -0.53, "RPBE": 1.21, "range": "2.04 eV, 259% of their mean size (0.30 eV without RPBE)", "signs": "differ, but only by RPBE's"}, "reaction_energy_eV": {"rev-vdW-DF2": -0.8, "r²SCAN+rVV10": -0.95, "optB88-vdW": -0.8, "RPBE": -0.85, "range": "0.15 eV, 18% of their mean size (0.15 eV without RPBE)", "signs": "agree"}, "rates": {"about": "By transition-state theory, at kT/h over the highest in free energy of the top and the two sides, with no tunnelling, diffusion or count of equivalent paths. Where two fragments meet, a constant is per site, and is to be multiplied by both coverages. The adsorbate's atoms vibrate harmonically on a rigid slab, with imaginary modes and those under 50 cm⁻¹ raised to that, which understates the entropy of what is loosely bound.", "°C": [200, 300, 400], "forward": {"rev-vdW-DF2_zero_point_change_to_the_top_eV": -0.15, "rev-vdW-DF2_prefactor_over_the_top_at_300_°C_per_s": "3.5e+13", "log10_rate_constant_per_s": {"rev-vdW-DF2": [2.1, 4.2, 5.7], "r²SCAN+rVV10": [0.1, 2.6, 4.3], "optB88-vdW": [2.8, 4.7, 6.1], "RPBE": [5.0, 6.5, 7.7], "range": [4.9, 3.9, 3.4], "range_without_RPBE": [2.7, 2.1, 1.8]}}, "backward": {"rev-vdW-DF2_zero_point_change_to_the_top_eV": 0.0, "rev-vdW-DF2_prefactor_over_the_top_at_300_°C_per_s": "1.4e+13", "log10_rate_constant_per_s": {"rev-vdW-DF2": [-8.3, -4.6, -1.9], "r²SCAN+rVV10": [-11.9, -7.5, -4.4], "optB88-vdW": [-7.7, -4.0, -1.5], "RPBE": [-6.0, -2.7, -0.3], "range": [5.9, 4.8, 4.1], "range_without_RPBE": [4.2, 3.5, 2.9]}}, "from_the_gas": {"about": "Of an ideal gas that is trapped at every collision, and then either leaves or takes this step, on 15 sites a nm².", "collisions_per_site_and_s_at_10_Pa": [4600.0, 4100.0, 3800.0], "log10_chance_per_collision": {"rev-vdW-DF2": [-0.1, -0.5, -1.1], "r²SCAN+rVV10": [0.0, 0.0, -0.1], "optB88-vdW": [-0.2, -0.8, -1.4], "RPBE": [-18.2, -16.1, -14.5], "range": [18.2, 16.1, 14.4], "range_without_RPBE": [0.2, 0.8, 1.3]}}}, "in_rev-vdW-DF2": {"apart": {"Ir(C2H4)2(Cp)*": "Ir to 1 Ir and 1 Si; C to 1 Ir; C to 1 Si", "Ir(cyclo[CCHCHCHCH])(C2H4)2*": "Ir to 2 Ir and 1 Si; C to 1 Si (×3); C to 1 Ir", "H*": "H to 1 Ir"}, "along_the_path": {"before": {"eV_against_the_top_on_the_structures_mesh": -0.44, "parting_C16–H17_Å": 1.12, "bonded": "Ir to 1 Si; C to 1 Ir"}, "top": {"eV_against_the_top_on_the_structures_mesh": 0.0, "parting_C16–H17_Å": 1.5, "bonded": "Ir to 1 Si; C to 1 Ir; H to 1 Ir"}, "after": {"eV_against_the_top_on_the_structures_mesh": -0.45, "parting_C16–H17_Å": 2.55, "bonded": "Ir to 1 Si; C to 1 Ir; H to 1 Ir"}}, "at_the_top": {"bonds_to_the_slab_Å": {"Ir1–Si(s)": [2.53], "C16–Ir(s)": [2.1], "H17–Ir(s)": [1.76]}, "own_bonds_Å": {"Ir1–C2": 2.19, "Ir1–C5": 2.17, "C2–C5": 1.42, "Ir1–C8": 2.17, "Ir1–C11": 2.17, "C8–C11": 1.42, "Ir1–C14": 2.25, "C14–C16": 1.48, "Ir1–C18": 2.24, "C16–C18": 1.48, "Ir1–C20": 2.22, "C18–C20": 1.45, "Ir1–C22": 2.23, "C14–C22": 1.44, "C20–C22": 1.42}, "bader_charge_e": -0.13, "bader_charges_e": {"Ir1": 0.36, "C2": -0.11, "C5": -0.1, "C8": -0.1, "C11": -0.11, "C14": -0.11, "C16": -0.11, "C18": -0.12, "C20": -0.09, "C22": -0.09}, "work_function_eV": {"clean": 4.95, "with_it": 3.86}, "d_band_centre_of_the_bonded_atoms_when_clean_eV": -2.11, "largest_move_of_a_slab_atom_Å": 0.28, "wavenumbers_cm-1": "783i 42 52 74 95 105 157 167 193 210 243 249 254 324 336 379 403 407 510 511 566 604 707 766 777 789 800 806 816 818 833 860 903 908 915 959 973 977 983 1005 1008 1040 1076 1131 1179 1184 1194 1201 1243 1270 1341 1349 1388 1416 1423 1471 1479 2988 3001 3021 3022 3050 3059 3070 3080 3103 3105 3128 3148", "structure_Å": "Ir1 0.00 0.00 2.75; C2 1.67 -1.41 2.64; H3 2.61 -0.90 2.85; H4 1.69 -2.02 1.73; C5 0.80 -1.78 3.70; H6 0.11 -2.62 3.54; H7 1.07 -1.60 4.74; C8 1.27 1.05 4.16; H9 2.02 0.40 4.61; H10 0.67 1.61 4.88; C11 1.48 1.58 2.86; H12 2.39 1.35 2.31; H13 1.02 2.53 2.58; C14 -1.73 1.25 2.07; H15 -1.63 2.24 1.60; C16 -2.16 0.04 1.34; H17 -3.63 0.20 1.11; C18 -1.98 -0.98 2.39; H19 -2.12 -2.05 2.26; C20 -1.98 -0.35 3.70; H21 -2.08 -0.85 4.66; C22 -1.83 1.05 3.48; H23 -1.76 1.82 4.25; Si(s) 0.51 0.05 0.27; Ir(s) -1.82 -0.26 -0.71; Ir(s) -4.41 0.78 -0.36"}}, "notes": ["In RPBE the reactant lies above the free molecule at this structure, so that method's rates here mean little."], "doubts": ["Some of these results are doubtful; see the notes after them."], "notes_on_the_results": {"doubts": ["Ir(cyclo[CCHCHCHCH])(C2H4)2* has a ring that lies on the slab, and holds its Ir by only one carbon, so it's well on the way to splitting."]}, "run_times": ["a search for a fragment's poses with the learned potential PET-MAD (119 atoms): 1,141 s on 16 vCPUs (AMD EPYC).", "a search for a step's saddles with the learned potential PET-MAD, 2 runs (119 atoms): 547 to 989 s each on 16 vCPUs (AMD EPYC, Intel Xeon).", "rev-vdW-DF2 search for a saddle and its ends in our DFT code, with the learned potential PET-MAD choosing the steps, 3 runs (119 atoms): 834 to 1,590 s each on 16 vCPUs (AMD EPYC).", "rev-vdW-DF2 relaxation of a slab in our DFT code (96 atoms): 55 s on 16 vCPUs (AMD EPYC).", "rev-vdW-DF2 single point on a slab in our DFT code, with a search for lower electronic states, 3 runs (96 to 119 atoms): 26 to 373 s each on 16 vCPUs (AMD EPYC).", "r²SCAN+rVV10 single point on a slab in our DFT code, with a search for lower electronic states, 2 runs (96 to 119 atoms): 161 to 622 s each on 16 vCPUs (AMD EPYC, Intel Xeon).", "optB88-vdW single point on a slab in our DFT code, with a search for lower electronic states, 2 runs (96 to 119 atoms): 31 to 68 s each on 16 vCPUs (AMD EPYC, Intel Xeon).", "RPBE single point on a slab in our DFT code, with a search for lower electronic states, 2 runs (96 to 119 atoms): 26 to 44 s each on 16 vCPUs (AMD EPYC).", "searches for saddles and their ends with a learned potential, and not DFT (119 atoms): 23 s on one shared H100.", "rev-vdW-DF2 force constants of an adsorbate by finite differences in our DFT code, 4 runs (119 atoms): 1,173 to 2,583 s each on 16 vCPUs (AMD EPYC, Intel Xeon)."]}